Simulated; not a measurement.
{"formula": "NdCdTl", "space_group": "P6_3/mmc", "property": "Bader charges", "method": {"name": "r²SCAN, with Bader's analysis of the density", "program": "our DFT code", "known_error": "In our tests on ten compounds of lanthanides with 4f in the core, our DFT code's charge on the lanthanide was 0.03 to 0.08 e higher than VASP's, and no other element's differed by more."}, "notes": ["A Bader charge is not an oxidation state: in a salt it's usually smaller, and in an alloy it also counts how the atoms share the space.", "Our own script averages the atoms' charges, and gives any maximum of the density on a bond between two like atoms of a non-metal or metalloid to those atoms.", "Electrons between the atoms, as in an electride, count as an atom's unless the density has a maximum there.", "The values leave out spin–orbit coupling.", "The remaining notes are on the crystal's structure and ground state.", "A real form can lie above another if it is made at high pressure or temperature. DFT can also misrank two forms, as r²SCAN puts rutile above anatase, and hcp Co above bcc.", "Nd is calculated as trivalent, with its 4f electrons held in the core, so their moment and levels are left out. Its PAW file is pslibrary's, regenerated with an added f projector that was set by agreement with VASP.", "The ground state's values with spin–orbit coupling are our DFT code's without it, plus the changes that VASP finds in r²SCAN, since our DFT code can't add it with our PAW files that hold 4f electrons in the core."], "caution": "The crystal's structure or ground state is in some doubt; see the notes after the results.", "structure": {"cell": {"a": 4.952, "c": 7.584}, "sites": [["Nd", "2a", 0, 0, 0], ["Cd", "2c", "1/3", "2/3", 0.25], ["Tl", "2d", "1/3", "2/3", 0.75]], "relaxed_in": "r²SCAN", "starting_structure": "a calculated one from the Materials Project"}, "values": {"mean_charges_e": {"Nd": 1.37, "Cd": -0.35, "Tl": -1.02}, "mean_basin_volumes_Å3": {"Nd": 23.3, "Cd": 25.2, "Tl": 32.1}}, "ground_state": {"method": "r²SCAN", "program": "our DFT code", "energy_above_hull_meV_per_atom": 54, "magnetic_order_without_4f_moments": "ferromagnetic", "kind_of_order_is_decided_in_this_method": false}, "notes_on_the_results": {"notes": ["The remaining notes are on the crystal's structure and ground state.", "The crystal lies 54 meV per atom above another structure of this formula, one from OQMD in space group P6_3mc.", "The magnetic order is undecided, since a rougher run with opposed spins, which are slight within the atomic spheres, ended near or below parallel spins and wasn't followed up. DFT often gives a metal weak moments, outside its 4f shells, that the real one lacks, so this one's may not be real."]}, "run_times": {"this_property": ["Our DFT code, r²SCAN single point with Bader charges (6 atoms, 700 k-points, spin-polarised): 71 s on 4 vCPUs (AMD EPYC)."]}}